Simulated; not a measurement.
{"formula": "Os", "space_group": "P6_3/mmc", "property": "sound speeds, the Debye temperature, and rough estimates of the thermal conductivity", "method": {"name": "Christoffel's equation for sound, starting from the crystal as relaxed in MS2", "program": "VASP 6.6.1", "run_in": "MS2", "by_quantity": ["Debye temperature, longitudinal speed of sound, transverse speed of sound: MS2, from the elastic constants"], "in_general": "The elastic constants, from strained cells in the ground state's own method, give the speeds and the Debye temperature. Cahill's model gives the conductivity of a glass, and Slack's formula a rough one for the crystal, with no scattering calculated and the anharmonicity guessed from Poisson's ratio. In our test on 51 measured crystals, with r²SCAN's elastic constants, Slack's was typically off by a factor of 2.6, either way. The ground state's own program gives the stresses. Our own scripts fit the elastic constants to them, and apply the published formulas."}, "structure": {"cell": {"a": 2.722, "c": 4.299}, "sites": [["Os", "2c", "1/3", "2/3", 0.25]], "relaxed_in": "MS2", "starting_structure": "a measured one from the Crystallography Open Database"}, "values": {"longitudinal_sound_speed_of_a_polycrystal_in_km/s": 6.05, "shear_sound_speed_of_a_polycrystal_in_km/s": 3.57, "Debye_mean_of_the_sound_speeds_in_km/s": 3.95, "highest_sound_speed_in_any_direction_in_km/s": 6.34, "lowest_sound_speed_in_any_direction_in_km/s": 3.52, "acoustic_impedance_of_a_polycrystal_in_MRayl": 138.5, "Debye_temperature_from_the_elastic_constants_in_K": 491, "least_lattice_thermal_conductivity_at_300_K_by_Cahill's_model_in_W/(m_K)": 1.09, "lattice_thermal_conductivity_at_300_K_by_Slack's_formula_in_W/(m_K)": null}, "notes_on_the_results": {"notes": ["Sound, from the elastic constants by VASP's MS2: in a polycrystal 6.05 km/s lengthwise and 3.57 in shear, from a bulk modulus of 448 GPa, a shear modulus of 292 GPa and a density of 22.90 g/cm³. Its acoustic impedance is 138.5 MRayl.", "The three waves' speeds in km/s are 5.98, 3.53 and 3.52 along a; 6.34, 3.53 and 3.53 along c. Over all directions they range from 3.52 to 6.34.", "Debye temperature: 491 K, from a mean speed of 3.95 km/s, which is over the single crystal's directions and weights the slowest waves most.", "Cahill's model gives 1.09 W/(m K) at 300 K for the conductivity that its lattice would have as a glass, which is roughly the least that it could have.", "In MS2 it is a metal, whose electrons carry and scatter heat, so Slack's estimate is left out."]}, "run_times": {"this_calculation": ["The learned potential PET-OMat, finite-difference Hessian to precondition DFT's relaxation, 4 runs (2 atoms): 1 to 11 s each on 4 vCPUs (AMD EPYC), summing to 24 s.", "VASP, MS2 relaxation in a fixed cell for the elastic constants, 2 runs (2 atoms, 17,100 k-points, 1 step): 59 to 61 s each on 16 vCPUs (Intel Xeon).", "VASP, MS2 relaxation in a fixed cell for the elastic constants, 2 runs (2 atoms, 17,100 k-points, 2 steps): 6.0 to 6.7 min each on 32 vCPUs (AMD EPYC).", "Together these used 7.4 vCPU-hours."]}}